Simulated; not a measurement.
{"material": "amorphous Al₂Si₂O₇ on monolayer MoS₂", "family": "amorphous insulators on monolayer channels", "design": {"channel": "MoS2", "host": "Al", "guest": "Si", "share": 0.5, "nitrogen": 0}, "what": "one periodic stack of amorphous Al₂Si₂O₇ and monolayer MoS₂, with two interfaces", "formula": "Al24Mo12H8O88S24Si24", "method": "A stack is periodic, with one perfect trigonal prismatic sheet of 12 formula units between the two faces of a film of the insulator. The film was melted and quenched alone by the learned potential PET-MAD, with every mass set to 25 u, and four hydrogens on each face, which extra anions balance (two H₂O in an oxide). Restraints kept it within 21 Å, the anions apart, and each hydrogen on an anion near its face. That potential, with D3's dispersion, laid the sheet on the film and set the stack's height. Then r²SCAN+rVV10 relaxed its atoms for up to about eight steps at Γ, and r²SCAN at one other k-point lined up the sheet and the film's middle by the potentials at their atoms. The insulator's edges are medians over 6 cells of the glass alone, which PET-MAD quenched and r²SCAN relaxed. They are from PBE0 with 1/ε∞ of exact exchange, in one snapshot of PET-MAD's zero-point and 300 K vibrations. The sheet is cut from the 2H crystal, as r²SCAN+rVV10 relaxes that. Its edges are the free sheet's in HSE06, each moved as spin–orbit coupling moves r²SCAN's. The code is our DFT code, but for the crystal, the spin–orbit shifts and the glass's ε∞, which are VASP's.", "check_against_measurements": {"summary": "This method failed its check, against 20 barriers for holes by photoemission on MoS₂ and WS₂ of one or more layers. A change of insulator was 1.31 eV off (root mean square), where 0.5 was allowed and predicting no change gives 1.28. The values were 1.0 eV off, and the worst, one each of TiO₂ and ZnO, 2.5 eV. Three changes of channel on silica were 0.95 eV off, against 0.57. Six conduction edges by internal photoemission were from 0.4 eV too low to 1.4 eV too high. These figures are from before hydrogen was tethered to the anions in the melt. The channel's gap, which the barrier for electrons subtracts, is unchecked, as are the density, the permittivity and the bonds.", "properties": {}}, "caveats": ["The barriers rest on the dipoles of the film's faces, which the potential and the assumed amount of hydrogen set, and the standard errors leave that out. The potential feels no long-range field, and nothing keeps a film unpolarised. So a stack's barriers are for the film's middle, between faces whose own can differ by 2 eV. An insulator that is grown on a sheet may meet it quite differently, and its screening of the sheet's gap isn't included.", "A stack has a gap if r²SCAN gives it over 0.3 eV at its one k-point. The others are averaged in, and the mean is unsound if they are the majority.", "By our own rule, a cell is partly crystallised if its cations' strongest Bragg peak is over half a perfect crystal's. Glassy ones have 0.15 to 0.4 of it, and some lie between.", "The hybrid's gaps of these glasses can miss those of real films by about 2 eV either way. Silica's is 9.9 eV against a measured 8.9 (Afanas'ev and Stesmans, 2000).", "The quick quench leaves defects in some films, such as molecules of water, or silicon with under four anions."], "against_photoemission": "This very pair wasn't compared. In the check's Al₂O₃ on monolayer MoS₂, the insulator's conduction edge over the channel's valence edge is 0.31 eV above one group's measured value, and the barrier for holes is 0.61 eV below one group's measured value. In the check's Al₂O₃ on multilayer MoS₂, the barrier for holes is within 0.1 eV of the median of 2 series of measurements (whose values span 0.0 eV). In the check's SiO₂ on monolayer MoS₂, the insulator's conduction edge over the channel's valence edge is 1.41 eV above one group's measured value. In the check's SiO₂ on multilayer MoS₂, the insulator's conduction edge over the channel's valence edge is 0.97 eV above one group's measured value. In the check's Al₀.₅₇Hf₀.₄₃O₁.₇₂ on multilayer MoS₂, the barrier for holes is 0.18 eV below one group's measured value. In the check's Al₀.₇₁Hf₀.₂₉O₁.₆₅ on multilayer MoS₂, the barrier for holes is 0.25 eV below one group's measured value. This design may miss by another amount.", "this_stack": {"electron_barrier_ev": 3.36, "hole_barrier_ev": 3.106, "r2scan_gap_at_one_k_point_ev": 1.811}, "mean_of_all_stacks": {"electron_barrier_ev": 2.692, "hole_barrier_ev": 3.774, "percent_with_a_gap": 100.0}, "partly_crystallised": false, "strongest_bragg_peak_of_the_cations": 0.242, "closest_pair_across_without_hydrogen": {"atoms": "S–O", "angstrom": 3.07}, "hydrogens_on_no_anion": 0, "oxygens_with_two_or_more_hydrogens": 0, "silicons_with_under_four_anions": 0, "quench_ps": 14.1, "structure_from_learned_potential": {"lattice_angstrom": [[11.0, 0.0, 0.0], [-5.5, 9.526, 0.0], [0.0, 0.0, 27.446]], "sites_fractional": [["Mo", 0.1539, 0.668, 0.0559], ["S", 0.8223, 0.3354, 0.999], ["S", 0.8208, 0.3352, 0.1123], ["Mo", 0.3208, 0.001, 0.0555], ["S", 0.9885, 0.6677, 0.9988], ["S", 0.9874, 0.6684, 0.1124], ["Mo", 0.1547, 0.1681, 0.0558], ["S", 0.8203, 0.8344, 0.999], ["S", 0.8192, 0.8339, 0.1116], ["Mo", 0.3207, 0.5018, 0.0555], ["S", 0.9883, 0.1703, 0.9996], ["S", 0.9878, 0.1679, 0.1125], ["Mo", 0.4878, 0.835, 0.0556], ["S", 0.1538, 0.5017, 0.9992], ["S", 0.1549, 0.5023, 0.1125], ["Mo", 0.4877, 0.3348, 0.0553], ["S", 0.1551, 0.0016, 0.9991], ["S", 0.1535, 0.0005, 0.1119], ["Mo", 0.653, 0.6675, 0.0552], ["S", 0.3207, 0.335, 0.9989], ["S", 0.3214, 0.3358, 0.1122], ["Mo", 0.8207, 0.0018, 0.0555], ["S", 0.4867, 0.6678, 0.9988], ["S", 0.4877, 0.6682, 0.112], ["Mo", 0.6551, 0.1689, 0.0553], ["S", 0.3204, 0.8343, 0.9991], ["S", 0.3211, 0.8352, 0.1125], ["Mo", 0.8219, 0.5016, 0.0555], ["S", 0.4878, 0.1679, 0.9988], ["S", 0.4874, 0.1677, 0.1117], ["Mo", 0.9874, 0.8338, 0.0554], ["S", 0.6549, 0.5014, 0.9988], ["S", 0.6548, 0.5026, 0.1117], ["Mo", 0.9879, 0.3358, 0.0562], ["S", 0.6545, 0.002, 0.9988], ["S", 0.6549, 0.003, 0.1119], ["Si", 0.2869, 0.2748, 0.4013], ["O", 0.8944, 0.1986, 0.5939], ["Al", 0.0817, 0.0463, 0.2353], ["O", 0.2546, 0.9712, 0.5976], ["O", 0.4237, 0.9424, 0.5316], ["Al", 0.0624, 0.3638, 0.8162], ["Al", 0.2684, 0.1391, 0.5011], ["O", 0.5813, 0.7597, 0.8191], ["O", 0.4169, 0.4031, 0.5994], ["O", 0.2623, 0.6675, 0.3679], ["Si", 0.3268, 0.502, 0.4686], ["O", 0.6565, 0.9497, 0.5055], ["O", 0.7308, 0.8275, 0.4493], ["O", 0.4984, 0.3015, 0.8132], ["O", 0.1631, 0.4387, 0.3061], ["Si", 0.7204, 0.1844, 0.3182], ["O", 0.1869, 0.5082, 0.4602], ["O", 0.0197, 0.0644, 0.7212], ["O", 0.3086, 0.3902, 0.5115], ["O", 0.1583, 0.5761, 0.7197], ["Al", 0.6581, 0.4008, 0.783], ["Si", 0.9523, 0.557, 0.8329], ["O", 0.2274, 0.1722, 0.6581], ["O", 0.1369, 0.2173, 0.3693], ["Si", 0.5905, 0.0285, 0.5369], ["Si", 0.8767, 0.8292, 0.58], ["O", 0.3027, 0.5852, 0.8177], ["O", 0.3956, 0.8376, 0.848], ["O", 0.711, 0.7652, 0.5889], ["O", 0.8216, 0.7701, 0.7965], ["O", 0.7595, 0.3228, 0.2863], ["Si", 0.5494, 0.3828, 0.6125], ["O", 0.2002, 0.3483, 0.7154], ["O", 0.7576, 0.9975, 0.6637], ["Al", 0.1587, 0.0504, 0.6126], ["Si", 0.4162, 0.18, 0.7744], ["Al", 0.0811, 0.8182, 0.4627], ["O", 0.6593, 0.1886, 0.5196], ["O", 0.7817, 0.7534, 0.6842], ["O", 0.5624, 0.2405, 0.7358], ["Al", 0.3093, 0.6106, 0.3102], ["O", 0.972, 0.9468, 0.6259], ["O", 0.7318, 0.8269, 0.2799], ["O", 0.8215, 0.6296, 0.4107], ["O", 0.9552, 0.678, 0.8677], ["O", 0.0796, 0.2306, 0.8414], ["O", 0.3763, 0.0214, 0.7847], ["Si", 0.7683, 0.5995, 0.6941], ["Si", 0.9934, 0.0658, 0.8505], ["O", 0.1782, 0.7291, 0.551], ["Si", 0.7388, 0.8546, 0.7973], ["O", 0.9223, 0.7122, 0.5816], ["O", 0.3477, 0.9612, 0.363], ["O", 0.5102, 0.2425, 0.6442], ["Al", 0.4152, 0.1583, 0.2364], ["O", 0.1927, 0.7695, 0.4306], ["O", 0.6434, 0.5254, 0.6477], ["Al", 0.3531, 0.9094, 0.7351], ["O", 0.8616, 0.166, 0.3254], ["O", 0.6372, 0.3901, 0.5651], ["Al", 0.8448, 0.9868, 0.3109], ["O", 0.9647, 0.8865, 0.2131], ["Al", 0.8305, 0.9695, 0.4898], ["O", 0.4633, 0.6085, 0.2988], ["O", 0.622, 0.0265, 0.5943], ["O", 0.4273, 0.9997, 0.2238], ["O", 0.6648, 0.5472, 0.2868], ["O", 0.191, 0.8427, 0.7116], ["O", 0.9191, 0.926, 0.5327], ["Si", 0.854, 0.5347, 0.4446], ["O", 0.3602, 0.7782, 0.2811], ["Al", 0.5831, 0.8804, 0.704], ["O", 0.4801, 0.2125, 0.2947], ["O", 0.6643, 0.7037, 0.3634], ["Si", 0.2732, 0.3428, 0.5671], ["Si", 0.4927, 0.9068, 0.2568], ["Si", 0.6126, 0.3057, 0.5127], ["O", 0.4744, 0.8623, 0.4203], ["O", 0.7252, 0.9068, 0.7437], ["O", 0.8007, 0.4331, 0.8167], ["Al", 0.0608, 0.2647, 0.3189], ["Al", 0.9976, 0.6236, 0.5537], ["Al", 0.1298, 0.5804, 0.4178], ["O", 0.2063, 0.1704, 0.5598], ["O", 0.4487, 0.2293, 0.5007], ["O", 0.9899, 0.3356, 0.7599], ["Al", 0.4625, 0.1421, 0.3557], ["O", 0.0001, 0.8918, 0.431], ["Al", 0.6274, 0.6902, 0.6416], ["O", 0.8334, 0.9934, 0.8316], ["Si", 0.1781, 0.1911, 0.7104], ["O", 0.0133, 0.1096, 0.2785], ["O", 0.0104, 0.3701, 0.6621], ["Si", 0.5745, 0.1763, 0.682], ["O", 0.0207, 0.6733, 0.7848], ["O", 0.4399, 0.8147, 0.7543], ["Si", 0.4312, 0.7486, 0.8094], ["O", 0.5645, 0.8635, 0.2136], ["O", 0.7284, 0.2186, 0.6628], ["O", 0.1648, 0.3843, 0.5888], ["O", 0.9001, 0.954, 0.3653], ["O", 0.6795, 0.5249, 0.7413], ["O", 0.2786, 0.1776, 0.7524], ["O", 0.2022, 0.951, 0.5046], ["O", 0.076, 0.9848, 0.8216], ["Si", 0.3339, 0.8309, 0.3931], ["Si", 0.6278, 0.6656, 0.3079], ["Al", 0.8789, 0.9451, 0.686], ["O", 0.2051, 0.1578, 0.445], ["O", 0.635, 0.1807, 0.3658], ["Al", 0.9748, 0.7884, 0.8185], ["Si", 0.092, 0.4106, 0.7133], ["Al", 0.565, 0.8088, 0.4582], ["O", 0.9499, 0.4856, 0.4158], ["O", 0.4024, 0.2463, 0.3798], ["O", 0.5008, 0.0053, 0.6933], ["O", 0.4574, 0.6482, 0.4829], ["Si", 0.2673, 0.8941, 0.5503], ["O", 0.5164, 0.7314, 0.6691], ["O", 0.6157, 0.0315, 0.289], ["Al", 0.6394, 0.3817, 0.2781], ["Al", 0.07, 0.6697, 0.7209], ["O", 0.7178, 0.4152, 0.4732], ["Al", 0.812, 0.7826, 0.4015], ["O", 0.9625, 0.6454, 0.4893], ["O", 0.0007, 0.0213, 0.9058], ["O", 0.046, 0.4884, 0.8495], ["O", 0.9689, 0.4642, 0.5763], ["O", 0.5637, 0.3199, 0.2159], ["O", 0.2524, 0.1237, 0.2216], ["Si", 0.0128, 0.3648, 0.6033], ["O", 0.9396, 0.1108, 0.4558], ["Si", 0.7581, 0.1147, 0.6276], ["Al", 0.0226, 0.0617, 0.4138], ["O", 0.9109, 0.5997, 0.689], ["O", 0.3522, 0.4337, 0.4191], ["H", 0.629, 0.8361, 0.2279], ["H", 0.5814, 0.3733, 0.1863], ["H", 0.3713, 0.9433, 0.1965], ["H", 0.8723, 0.8381, 0.2279], ["H", 0.134, 0.0369, 0.7934], ["H", 0.9158, 0.9526, 0.9218], ["H", 0.3993, 0.9222, 0.8357], ["H", 0.2365, 0.5934, 0.8394]]}, "structure_after_r2scan": {"lattice_angstrom": [[11.0, 0.0, 0.0], [-5.5, 9.526, 0.0], [0.0, 0.0, 27.446]], "sites_fractional": [["Mo", 0.1379, 0.6687, 0.0564], ["S", 0.8061, 0.3363, 0.999], ["S", 0.8045, 0.3355, 0.1131], ["Mo", 0.3046, 0.0017, 0.056], ["S", 0.9722, 0.6687, 0.9991], ["S", 0.9712, 0.669, 0.1132], ["Mo", 0.1385, 0.1687, 0.056], ["S", 0.8049, 0.8358, 0.999], ["S", 0.8042, 0.8352, 0.1127], ["Mo", 0.3051, 0.5023, 0.0559], ["S", 0.9721, 0.1707, 0.9997], ["S", 0.972, 0.1686, 0.1133], ["Mo", 0.4723, 0.8358, 0.0561], ["S", 0.1379, 0.5024, 0.9993], ["S", 0.1389, 0.5024, 0.1132], ["Mo", 0.471, 0.3352, 0.0557], ["S", 0.1391, 0.0019, 0.9992], ["S", 0.1373, 0.0012, 0.1126], ["Mo", 0.6376, 0.669, 0.0557], ["S", 0.3045, 0.3353, 0.9988], ["S", 0.3051, 0.3356, 0.1129], ["Mo", 0.805, 0.0027, 0.056], ["S", 0.4711, 0.6691, 0.9989], ["S", 0.4717, 0.6687, 0.1129], ["Mo", 0.6388, 0.1693, 0.0556], ["S", 0.3047, 0.8349, 0.9994], ["S", 0.3055, 0.8358, 0.1132], ["Mo", 0.8055, 0.5024, 0.0559], ["S", 0.4711, 0.1683, 0.9988], ["S", 0.4711, 0.1681, 0.1123], ["Mo", 0.9714, 0.8351, 0.0559], ["S", 0.6384, 0.5021, 0.999], ["S", 0.6381, 0.5024, 0.1124], ["Mo", 0.9718, 0.3361, 0.0565], ["S", 0.6385, 0.0022, 0.9988], ["S", 0.6391, 0.0037, 0.1126], ["Si", 0.2951, 0.273, 0.4008], ["O", 0.8981, 0.1982, 0.5951], ["Al", 0.0908, 0.0353, 0.2366], ["O", 0.2651, 0.9753, 0.597], ["O", 0.4301, 0.9416, 0.5305], ["Al", 0.0836, 0.3825, 0.8166], ["Al", 0.2749, 0.1381, 0.5006], ["O", 0.5722, 0.7599, 0.8225], ["O", 0.4212, 0.4031, 0.599], ["O", 0.2687, 0.6657, 0.3666], ["Si", 0.3341, 0.5026, 0.4674], ["O", 0.6638, 0.9516, 0.5048], ["O", 0.7378, 0.8287, 0.4485], ["O", 0.4974, 0.3046, 0.8129], ["O", 0.1711, 0.4357, 0.3049], ["Si", 0.729, 0.1814, 0.3172], ["O", 0.1947, 0.5096, 0.4587], ["O", 0.022, 0.0675, 0.7196], ["O", 0.3132, 0.3922, 0.5111], ["O", 0.163, 0.583, 0.7188], ["Al", 0.6578, 0.4027, 0.7831], ["Si", 0.9502, 0.5588, 0.8334], ["O", 0.2312, 0.1738, 0.6574], ["O", 0.1463, 0.2152, 0.3681], ["Si", 0.5968, 0.0284, 0.5367], ["Si", 0.882, 0.8295, 0.5782], ["O", 0.2901, 0.5731, 0.819], ["O", 0.3694, 0.8185, 0.8477], ["O", 0.7179, 0.7686, 0.5892], ["O", 0.812, 0.7705, 0.7989], ["O", 0.7676, 0.3198, 0.2854], ["Si", 0.5544, 0.3848, 0.6128], ["O", 0.2058, 0.3525, 0.7147], ["O", 0.7625, 0.9952, 0.6638], ["Al", 0.1675, 0.0531, 0.6115], ["Si", 0.4171, 0.1813, 0.7746], ["Al", 0.0888, 0.8181, 0.4615], ["O", 0.6654, 0.1895, 0.5206], ["O", 0.785, 0.758, 0.6851], ["O", 0.5643, 0.2412, 0.7363], ["Al", 0.3169, 0.6081, 0.3091], ["O", 0.9803, 0.9466, 0.6242], ["O", 0.7399, 0.8235, 0.2792], ["O", 0.8282, 0.6305, 0.4112], ["O", 0.9502, 0.6788, 0.8681], ["O", 0.0821, 0.236, 0.8403], ["O", 0.3789, 0.0236, 0.7858], ["Si", 0.7705, 0.6026, 0.6943], ["Si", 0.9913, 0.0719, 0.8501], ["O", 0.1848, 0.7297, 0.5524], ["Si", 0.7307, 0.8571, 0.7997], ["O", 0.9267, 0.712, 0.5797], ["O", 0.3553, 0.9594, 0.3614], ["O", 0.5157, 0.2451, 0.645], ["Al", 0.425, 0.1568, 0.2358], ["O", 0.1988, 0.7687, 0.429], ["O", 0.6473, 0.5292, 0.6475], ["Al", 0.3511, 0.9097, 0.7365], ["O", 0.8707, 0.1632, 0.3236], ["O", 0.6433, 0.3909, 0.5658], ["Al", 0.8532, 0.9837, 0.3097], ["O", 0.9742, 0.8738, 0.2159], ["Al", 0.8378, 0.9726, 0.4881], ["O", 0.4713, 0.6065, 0.2978], ["O", 0.6255, 0.0249, 0.5944], ["O", 0.4361, 0.9972, 0.2234], ["O", 0.6736, 0.5453, 0.2863], ["O", 0.1895, 0.8475, 0.7131], ["O", 0.9248, 0.9287, 0.5316], ["Si", 0.861, 0.5347, 0.4445], ["O", 0.3678, 0.7748, 0.2796], ["Al", 0.5798, 0.8776, 0.7051], ["O", 0.4892, 0.2107, 0.2943], ["O", 0.6701, 0.701, 0.3631], ["Si", 0.2777, 0.3432, 0.5664], ["Si", 0.5014, 0.9041, 0.2558], ["Si", 0.6191, 0.3069, 0.5133], ["O", 0.4808, 0.861, 0.4193], ["O", 0.7125, 0.9091, 0.7473], ["O", 0.7991, 0.4338, 0.817], ["Al", 0.0697, 0.2609, 0.3173], ["Al", 0.0041, 0.6236, 0.5531], ["Al", 0.1356, 0.5791, 0.416], ["O", 0.2125, 0.171, 0.5588], ["O", 0.4552, 0.2304, 0.5012], ["O", 0.0023, 0.3474, 0.7612], ["Al", 0.4717, 0.1403, 0.3551], ["O", 0.0078, 0.8927, 0.4308], ["Al", 0.6307, 0.694, 0.6414], ["O", 0.8289, 0.9974, 0.8332], ["Si", 0.1815, 0.1941, 0.7096], ["O", 0.0232, 0.1048, 0.2778], ["O", 0.0148, 0.3725, 0.6625], ["Si", 0.577, 0.1756, 0.6829], ["O", 0.0165, 0.6753, 0.785], ["O", 0.43, 0.8071, 0.7549], ["Si", 0.4206, 0.7407, 0.8094], ["O", 0.5749, 0.8619, 0.2129], ["O", 0.7304, 0.2149, 0.6641], ["O", 0.1688, 0.3821, 0.5895], ["O", 0.9069, 0.9519, 0.3646], ["O", 0.6809, 0.5267, 0.7411], ["O", 0.2798, 0.1775, 0.7518], ["O", 0.2083, 0.9498, 0.5043], ["O", 0.0691, 0.9856, 0.8211], ["Si", 0.3405, 0.829, 0.3918], ["Si", 0.6357, 0.6632, 0.3073], ["Al", 0.8901, 0.9483, 0.6816], ["O", 0.2121, 0.158, 0.4448], ["O", 0.6443, 0.1776, 0.3652], ["Al", 0.9667, 0.7883, 0.8192], ["Si", 0.0984, 0.4167, 0.7133], ["Al", 0.572, 0.8096, 0.4576], ["O", 0.9556, 0.4852, 0.415], ["O", 0.4108, 0.243, 0.3802], ["O", 0.501, 0.0043, 0.6949], ["O", 0.4655, 0.6483, 0.482], ["Si", 0.2746, 0.8945, 0.5499], ["O", 0.5172, 0.7312, 0.6692], ["O", 0.6235, 0.0282, 0.2885], ["Al", 0.6482, 0.3797, 0.2775], ["Al", 0.0706, 0.6729, 0.7214], ["O", 0.7256, 0.4161, 0.474], ["Al", 0.8186, 0.7829, 0.4008], ["O", 0.9723, 0.6458, 0.4886], ["O", 0.9988, 0.0262, 0.9054], ["O", 0.0453, 0.4928, 0.8507], ["O", 0.9737, 0.4639, 0.576], ["O", 0.5725, 0.3192, 0.2155], ["O", 0.2602, 0.1164, 0.2211], ["Si", 0.0171, 0.3646, 0.6037], ["O", 0.9458, 0.1124, 0.4535], ["Si", 0.7609, 0.1125, 0.6283], ["Al", 0.0298, 0.0617, 0.4125], ["O", 0.9128, 0.602, 0.6887], ["O", 0.3594, 0.4322, 0.4185], ["H", 0.6385, 0.8337, 0.2274], ["H", 0.5841, 0.3781, 0.1879], ["H", 0.3701, 0.9377, 0.1985], ["H", 0.882, 0.8257, 0.2309], ["H", 0.1271, 0.0352, 0.7926], ["H", 0.912, 0.9678, 0.9224], ["H", 0.3862, 0.911, 0.839], ["H", 0.2336, 0.5916, 0.8429]]}, "definitions": "The barrier for holes is the channel's valence edge less the insulator's, and that for electrons is the insulator's conduction edge less the channel's. By our own rule, the glass's valence edge passes over one filled level for every 20 anions, which in oxides usually puts it 0.2 to 0.7 eV under the highest, and with nitrogen can put it further. Its conduction edge passes over up to as many empty levels that are spread over fewer than ten atoms.", "run_times": ["r²SCAN and HSE06 on the channel in our DFT code, 2 runs (3 to 12 atoms): 8 to 30 s each on 16 vCPUs (AMD EPYC, Intel Xeon).", "melt, quench and vibrations of the glass with PET-MAD, 6 runs (121 atoms): 1,973 to 2,787 s each on 4 vCPUs (AMD EPYC).", "r²SCAN relaxation of the glass in our DFT code, 6 runs (121 atoms): 88 to 274 s each on 16 vCPUs (AMD EPYC).", "levels of the glass in our DFT code, once with HSE06 and twice with dielectric-dependent PBE0, 6 runs (121 atoms): 221 to 248 s each on 16 vCPUs (AMD EPYC).", "melt and quench of the film with PET-MAD, 16 runs (144 atoms): 880 to 1,830 s each on 4 vCPUs (AMD EPYC, Intel Xeon).", "relaxation of the sheet on the film with PET-MAD and D3, 16 runs (180 atoms): 346 to 1,349 s each on 4 vCPUs (AMD EPYC, Intel Xeon).", "r²SCAN+rVV10 relaxation of the stack in our DFT code, 16 runs (180 atoms): 44 to 125 s each on 16 vCPUs (AMD EPYC, Intel Xeon)."]}